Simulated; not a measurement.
{"capacitor": "A film of polar (Pca2₁) Hf₀.₅Zr₀.₅O₂ (111), 6 cation planes thick, at the polar bulk's lattice, between Pt(111) electrodes, with 1/2 O removed for each outermost cation at the top face", "model": "It's a periodic stack at 0 K, which starts as one domain with abrupt, coherent interfaces, though the search may move their outermost anions. One slab of the electrode joins the film's top to the next image's bottom, which shorts the capacitor. The cell's area is 45.3 Å², each plane has 4 of the film's cations, and the electrodes are strained onto it. The alloy is one ordered arrangement, with the same composition in every layer, so its gap can differ from a random alloy's. Unless a change is named, the film starts stoichiometric, with each face ending in a whole plane of O, one for each outermost cation. Its polar axis is at about 55° to its normal. Polarisation is counted from the cubic fluorite's, with every O kept between its two planes of cations.", "method": "Plane-wave PAW DFT in VASP 6.6.1 at 520 eV, with 4 irreducible k-points, Gaussian smearing of 0.15 eV and no spin. For each face the learned potential PET-MAD proposed structures, from a basin-hopping search of the registry and the outermost atoms' places, at one orientation of the electrode. Where it found several low ones, they were ranked by three DFT steps each, in a film of 4 cation planes whose middle was held as in the bulk. The whole stack's atoms and its third cell vector were then relaxed in r²SCAN+rVV10, with PET-MAD proposing the steps. Every other method is a single point on that structure. A barrier is the distance from the Fermi level to the film's band edge, extrapolated to its outermost cations along the straight line of the electrostatic potential at its middle's atoms, whose slope is the field. In a polar (001) fluorite that line is fitted with a tail from each face, which falls to 31% a plane, so its field is the one that the middle would have without the faces' distortions. r²SCAN+rVV10's edges are those of a crystal that repeats the film's middle, on a Γ-centred mesh and without spin–orbit coupling. Each other method's edges are those, moved by its difference from r²SCAN+rVV10 in the bulk. r²SCAN+rVV10, PBEsol, LDA and RPBE, whose gaps are too small, are each self-consistent in the whole stack, as is TASK, whose gap is wider. The values with HSE06's edges keep r²SCAN+rVV10's potential and Fermi level in the stack. The polarisation is the Berry phase of the crystal that repeats the middle, and the displacement field adds the electrons' response to the film's field, by PBEsol's optical permittivity. A layer's offset is null where it lacks a fifth or more of the bulk's anions. A contact is a pair within 1.2 times the sum of its covalent radii, and isn't a bond where anions lie between two metals.", "known_errors": "These ideal interfaces miss our marks against measured ones, which are rough, oxidised and full of defects. Our 52 barriers with HSE06's edges are a mean of 0.6 eV (28%) off, counting three that we couldn't calculate as wholly wrong, and their changes between electrodes 0.47 eV (94%), with 71% of signs right. In GaN the Fermi level always came out too near the valence band, by up to 1.2 eV. In our own tests, HSE06 in the whole stack differed from its edges alone by a mean of 0.15 eV, and by up to 0.7 (25%). An electrode twice as thick moved two stacks' barriers by up to 0.07 eV (3%), and Quantum ESPRESSO matched VASP's PBEsol barriers to a mean of 0.01 eV (under 1%). The barriers' changes on switching also miss our mark. Eight are a mean of 0.7 eV (130%) from measured ones, which is worse than guessing no change. SrRuO₃'s screening length on BaTiO₃ is 2.1 and 3.4 times two measured ones. An electrode twice as thick moved two stacks' changes by 0.05 eV (14 and 10%). The four built-in voltages that we checked against measurements were a mean of 1.3 V (about 190%) off, and two had the wrong sign. These energies have no measured values to be checked against. Faces of nearly the same energy can have very different barriers, and the search can miss a lower one. Between HfO₂, Hf₀.₅Zr₀.₅O₂ and ZrO₂ on one electrode, beyond the usual shift between those films, 30% of the barriers differed by over 0.25 eV (14% of their mean), and the worst by 2.5 eV, which can reverse the change on switching. So such a difference may come from the face that was found, and not from the film or electrode.", "numerical_checks": {"polarised_upwards": "The relaxation took 4 DFT points, and left a largest force of 0.022 eV/Å. A single point with spin ended with no moment over 0.05 µB. A finer k-mesh moves PBEsol's barriers by up to 0.006 eV (0.2% of its gap), and the voltage across the film from -0.205 to -0.193 V (by 6%).", "polarised_downwards": "The relaxation took 5 DFT points, and left a largest force of 0.029 eV/Å. A single point with spin ended with no moment over 0.05 µB. A finer k-mesh moves PBEsol's barriers by up to 0.023 eV (0.6% of its gap), and the voltage across the film from -0.206 to -0.208 V (by 1%)."}, "doubts": ["Some of these results are doubtful; see the notes after them."], "the_film's_bulk": {"lattice": "stress-free", "atoms_in_its_cell": 12, "that_cell's_r²SCAN+rVV10_edges_A": [5.245, 5.035, 5.057], "angles_deg": [90.0, 90.0, 90.0], "gaps_eV": {"r²SCAN+rVV10": 4.59, "PBEsol": 4.03, "LDA": 3.97, "RPBE": 4.14, "TASK": 5.33, "HSE06": 5.75}, "the_polar_phase's_r²SCAN+rVV10_polarisation_across_the_film_uC_per_cm2": 31.9, "its_PBEsol_optical_permittivity": 5.31}, "the_electrodes": {"crystal": "fcc Pt", "face": "Pt(111)", "r²SCAN+rVV10_bulk_a_b_c_A": [3.935, 3.935, 3.935], "principal_strains_to_fit_the_film_percent": [-0.5, -3.1], "atomic_planes": 5, "atoms_in_its_first_plane": {"Pt": 7}}, "on_switching": {"about": "Each polarity has its own lowest interfaces, so these include any change in their bonding or registry, which a real electrode may not follow. The effective screening length is ε₀ times the barrier's change over the displacement field's, and is negative where that bonding outweighs the imperfect screening.", "the_bottom_electrode": {"electron_barrier_with_the_polarisation_pointing_away_less_towards_it_eV": {"r²SCAN+rVV10": 0.07, "PBEsol": 0.06, "LDA": 0.06, "RPBE": 0.06, "TASK": 0.08, "the_methods_agree_in_sign": "yes", "PBEsol_on_a_finer_k-mesh": 0.03}, "r²SCAN+rVV10_effective_screening_length_A": 0.01}, "the_top_electrode": {"electron_barrier_with_the_polarisation_pointing_away_less_towards_it_eV": {"r²SCAN+rVV10": -0.06, "PBEsol": -0.06, "LDA": -0.06, "RPBE": -0.07, "TASK": -0.05, "the_methods_agree_in_sign": "yes", "PBEsol_on_a_finer_k-mesh": -0.05}, "r²SCAN+rVV10_effective_screening_length_A": -0.008}, "built-in_voltage_as_the_top's_electron_barrier_less_the_bottom's_interpolated_to_no_displacement_field_V": {"r²SCAN+rVV10": -0.23, "PBEsol": -0.21, "LDA": -0.21, "RPBE": -0.21, "TASK": -0.29, "the_methods_agree_in_sign": "yes"}, "mean_of_the_two_electron_barriers_upwards_less_downwards_eV": {"r²SCAN+rVV10": 0.06, "PBEsol": 0.06, "LDA": 0.06, "RPBE": 0.06, "TASK": 0.07, "the_methods_agree_in_sign": "yes"}, "energy_polarised_upwards_less_downwards_J_per_m2": {"r²SCAN+rVV10": 0.01, "PBEsol": 0.06, "LDA": 0.11, "RPBE": -0.17, "the_methods_agree_in_sign": "no", "PBEsol_on_a_finer_k-mesh": 0.06}, "r²SCAN+rVV10_voltage_on_the_top_electrode_that_would_make_both_equally_stable_to_first_order_V": -0.01}, "what_the_change_does": {"about": "These are against the same capacitor with no change. The changed face was searched afresh, so they include any change in its reconstruction or registry, which can outweigh a small change's own effect. The O goes to O₂ at 0 K, with no zero-point energy or correction of the molecule's binding.", "without_the_change": "It stays polar, with 100% of the bulk's polarisation across its middle.", "polarised_upwards": {"outcome": "It stays polar, with 93% of the bulk's polarisation across its middle.", "shift_of_the_top's_electron_barrier_eV": {"r²SCAN+rVV10": -0.24, "PBEsol": -0.21, "LDA": -0.22, "RPBE": -0.21, "TASK": -0.3, "the_methods_agree_in_sign": "yes"}, "energy_of_the_change_eV_for_each_atom_removed": {"r²SCAN+rVV10": 2.72, "PBEsol": 2.43, "LDA": 2.87, "RPBE": 1.97, "the_methods_agree_in_sign": "yes", "PBEsol_on_a_finer_k-mesh": 2.36}}, "polarised_downwards": {"outcome": "It stays polar, with 104% of the bulk's polarisation across its middle.", "shift_of_the_top's_electron_barrier_eV": {"r²SCAN+rVV10": -0.29, "PBEsol": -0.26, "LDA": -0.27, "RPBE": -0.26, "TASK": -0.36, "the_methods_agree_in_sign": "yes"}, "energy_of_the_change_eV_for_each_atom_removed": {"r²SCAN+rVV10": 2.71, "PBEsol": 2.35, "LDA": 2.71, "RPBE": 2.21, "the_methods_agree_in_sign": "yes", "PBEsol_on_a_finer_k-mesh": 2.28}}}, "polarised_upwards": {"outcome": "It stays polar, with 93% of the bulk's polarisation across its middle.", "between_the_outermost_cation_planes_A": 14.74, "barriers_at_the_bottom_and_top_eV": {"HSE06's edges on r²SCAN+rVV10's line-up": {"for_electrons": [2.82, 2.59], "for_holes": [2.93, 3.16]}, "r²SCAN+rVV10": {"for_electrons": [2.4, 2.17], "for_holes": [2.19, 2.42]}, "PBEsol": {"for_electrons": [2.1, 1.89], "for_holes": [1.92, 2.13]}, "LDA": {"for_electrons": [2.04, 1.83], "for_holes": [1.92, 2.14]}, "RPBE": {"for_electrons": [2.16, 1.96], "for_holes": [1.98, 2.18]}, "TASK": {"for_electrons": [2.86, 2.56], "for_holes": [2.46, 2.76]}, "PBEsol_on_a_finer_k-mesh": {"for_electrons": [2.09, 1.9], "for_holes": [1.93, 2.12]}}, "upward_field_in_the_film_MV_per_cm": {"r²SCAN+rVV10": -1.6, "PBEsol": -1.4, "LDA": -1.5, "RPBE": -1.4, "TASK": -2.0}, "r²SCAN+rVV10_in_the_middle": {"upward_polarisation_of_its_structure_at_no_field_uC_per_cm2": 29.6, "upward_displacement_field_uC_per_cm2": 28.9, "strain_across_the_film_percent": 0.0}, "r²SCAN+rVV10_cation_planes_from_the_bottom": {"height_A": [0.0, 2.94, 5.9, 8.85, 11.8, 14.74], "cations'_offset_above_their_layer's_anions_A": [0.11, 0.16, 0.15, 0.15, 0.16, null], "that_offset_in_the_bulk_A": [0.17, 0.17, 0.17, 0.17, 0.17, 0.17], "states_at_the_Fermi_level_per_eV_and_cation": [0.031, 0.0021, 0.00012, 0.00018, 0.0032, 0.063], "cations'_mean_Bader_charge_e": [2.63, 2.67, 2.67, 2.67, 2.67, 2.46]}, "r²SCAN+rVV10_interfaces": {"bottom": {"outermost_cations_to_the_electrode's_first_plane_A": 3.02, "that_plane's_buckling_A": 0.14, "outermost_non-metals'_heights_beyond_those_cations_A": {"O": [0.46, 0.77, 0.89, 1.08]}, "contacts_from_the_film_to_the_electrode": [{"pair": "O–Pt", "per_nm2": 6.6, "shortest_and_mean_A": [2.02, 2.12]}, {"pair": "Hf–Pt", "per_nm2": 13.3, "shortest_and_mean_A": [3.05, 3.45]}, {"pair": "Zr–Pt", "per_nm2": 8.8, "shortest_and_mean_A": [3.11, 3.35]}], "Bader_charge_of_the_electrode's_nearer_half_e_per_nm2": 0.37, "outermost_non-metals'_mean_Bader_charges_e": {"O": -1.21}, "search": "Of 192 structures relaxed on PET-MAD, no other was distinct and low enough to try in DFT."}, "top": {"outermost_cations_to_the_electrode's_first_plane_A": 2.43, "that_plane's_buckling_A": 0.51, "outermost_non-metals'_heights_beyond_those_cations_A": {"O": [-0.39, 0.21]}, "contacts_from_the_film_to_the_electrode": [{"pair": "Hf–Pt", "per_nm2": 15.5, "shortest_and_mean_A": [2.69, 2.99]}, {"pair": "Zr–Pt", "per_nm2": 15.5, "shortest_and_mean_A": [2.75, 3.03]}], "Bader_charge_of_the_electrode's_nearer_half_e_per_nm2": -5.73, "outermost_non-metals'_mean_Bader_charges_e": {"O": -1.28}, "search": "PET-MAD relaxed 192 structures, and DFT tried 3. In J/m² over the chosen one they had 0.01, 0.00, 0.32 in r²SCAN+rVV10, roughly, and 0.00, 0.00, 0.28 on PET-MAD."}}, "r²SCAN+rVV10_structure": {"formula": "O46Hf12Zr12Pt35", "cell_A": [[-3.486, 6.227, 0.0], [-7.27, 0.0, 0.0], [1.2, -0.795, 29.827]], "only_these_atoms_are_printed": "those from 0.7 Å inside the outermost cations' planes to 3.7 Å outside", "atoms_x_y_z_A": "Pt -8.10 4.29 -3.10; Pt -10.12 6.12 -3.09; Pt -5.49 5.19 -3.05; Pt -6.04 2.53 -3.02; Pt -1.43 1.60 -2.97; Pt -4.04 0.73 -2.97; Pt -3.45 3.42 -2.96; O -8.12 4.30 -1.08; O -1.31 1.40 -0.89; O -3.56 3.95 -0.77; O -5.86 0.97 -0.46; O -5.73 5.09 -0.20; Hf -3.77 5.98 -0.18; Zr -7.60 6.00 -0.01; Zr -5.40 2.97 0.02; Hf -1.91 3.03 0.17; O -3.64 1.79 0.55; O -5.25 5.16 14.08; O -8.86 3.33 14.35; Hf -6.99 4.15 14.63; Zr -3.40 4.17 14.72; Zr -1.22 1.14 14.77; Hf -5.12 1.15 14.83; O -10.30 6.20 14.94; Pt -3.17 1.58 16.90; Pt -5.22 3.36 16.91; Pt -7.26 5.15 17.11; Pt -7.82 2.47 17.18; Pt -4.68 6.03 17.32; Pt -2.61 4.23 17.35; Pt -5.79 0.69 17.42"}}, "polarised_downwards": {"outcome": "It stays polar, with 104% of the bulk's polarisation across its middle.", "between_the_outermost_cation_planes_A": 14.73, "barriers_at_the_bottom_and_top_eV": {"HSE06's edges on r²SCAN+rVV10's line-up": {"for_electrons": [2.75, 2.53], "for_holes": [3.0, 3.23]}, "r²SCAN+rVV10": {"for_electrons": [2.33, 2.11], "for_holes": [2.27, 2.49]}, "PBEsol": {"for_electrons": [2.04, 1.83], "for_holes": [1.99, 2.2]}, "LDA": {"for_electrons": [1.98, 1.77], "for_holes": [1.99, 2.2]}, "RPBE": {"for_electrons": [2.1, 1.89], "for_holes": [2.04, 2.25]}, "TASK": {"for_electrons": [2.77, 2.5], "for_holes": [2.55, 2.82]}, "PBEsol_on_a_finer_k-mesh": {"for_electrons": [2.06, 1.85], "for_holes": [1.97, 2.18]}}, "upward_field_in_the_film_MV_per_cm": {"r²SCAN+rVV10": -1.5, "PBEsol": -1.4, "LDA": -1.4, "RPBE": -1.4, "TASK": -1.8}, "r²SCAN+rVV10_in_the_middle": {"upward_polarisation_of_its_structure_at_no_field_uC_per_cm2": -33.2, "upward_displacement_field_uC_per_cm2": -33.9, "strain_across_the_film_percent": -0.1}, "r²SCAN+rVV10_cation_planes_from_the_bottom": {"height_A": [0.0, 2.93, 5.88, 8.83, 11.77, 14.73], "cations'_offset_above_their_layer's_anions_A": [-0.24, -0.17, -0.18, -0.17, -0.17, null], "that_offset_in_the_bulk_A": [-0.17, -0.17, -0.17, -0.17, -0.17, -0.17], "states_at_the_Fermi_level_per_eV_and_cation": [0.03, 0.0023, 0.00014, 0.00011, 0.0023, 0.041], "nearest_phase_of_each_layer": ["polar downwards, but distorted", "polar downwards", "polar downwards", "polar downwards", "polar downwards", null], "cations'_mean_Bader_charge_e": [2.57, 2.67, 2.67, 2.67, 2.67, 2.52]}, "r²SCAN+rVV10_interfaces": {"bottom": {"outermost_cations_to_the_electrode's_first_plane_A": 2.73, "that_plane's_buckling_A": 0.36, "outermost_non-metals'_heights_beyond_those_cations_A": {"O": [-0.31, 0.57, 0.73, 0.82]}, "contacts_from_the_film_to_the_electrode": [{"pair": "O–Pt", "per_nm2": 6.6, "shortest_and_mean_A": [2.07, 2.13]}, {"pair": "Hf–Pt", "per_nm2": 13.3, "shortest_and_mean_A": [2.8, 3.25]}, {"pair": "Zr–Pt", "per_nm2": 15.5, "shortest_and_mean_A": [2.85, 3.31]}], "Bader_charge_of_the_electrode's_nearer_half_e_per_nm2": -1.69, "outermost_non-metals'_mean_Bader_charges_e": {"O": -1.22}, "search": "PET-MAD relaxed 192 structures, and DFT tried 3. In J/m² over the chosen one they had 0.00, 0.00, 0.25 in r²SCAN+rVV10, roughly, and -0.01, 0.00, 0.18 on PET-MAD."}, "top": {"outermost_cations_to_the_electrode's_first_plane_A": 2.6, "that_plane's_buckling_A": 0.58, "outermost_non-metals'_heights_beyond_those_cations_A": {"O": [0.12, 0.61]}, "contacts_from_the_film_to_the_electrode": [{"pair": "O–Pt", "per_nm2": 2.2, "shortest_and_mean_A": [2.18, 2.18]}, {"pair": "Hf–Pt", "per_nm2": 15.5, "shortest_and_mean_A": [2.77, 3.11]}, {"pair": "Zr–Pt", "per_nm2": 15.5, "shortest_and_mean_A": [2.78, 3.25]}], "Bader_charge_of_the_electrode's_nearer_half_e_per_nm2": -3.79, "outermost_non-metals'_mean_Bader_charges_e": {"O": -1.26}, "search": "PET-MAD relaxed 192 structures, and DFT tried 4. In J/m² over the chosen one they had 0.00, 0.00, 0.03, 0.23 in r²SCAN+rVV10, roughly, and -0.00, 0.00, 0.11, 0.21 on PET-MAD."}}, "r²SCAN+rVV10_structure": {"formula": "O46Hf12Zr12Pt35", "cell_A": [[-3.486, 6.227, 0.0], [-7.27, 0.0, 0.0], [1.549, -2.388, 29.593]], "only_these_atoms_are_printed": "those from 0.7 Å inside the outermost cations' planes to 3.7 Å outside", "atoms_x_y_z_A": "Pt -5.46 2.96 -2.87; Pt -8.11 2.07 -2.82; Pt -6.05 0.29 -2.79; Pt -7.54 4.76 -2.77; Pt -2.87 3.85 -2.68; Pt -4.91 5.70 -2.67; Pt -3.46 1.21 -2.51; O -5.67 2.81 -0.82; O -7.76 4.47 -0.73; O -4.23 6.07 -0.57; Zr -9.67 4.92 -0.07; Zr -7.50 1.93 -0.04; Hf -5.84 4.81 -0.04; Hf -3.99 1.91 0.15; O -2.10 2.65 0.31; O -5.71 0.71 0.58; O -7.42 4.22 14.16; Hf -1.75 2.96 14.56; Zr -5.53 3.01 14.69; Zr -6.88 6.12 14.78; O -5.20 0.83 14.80; O -5.05 4.97 14.85; Hf -7.23 0.03 14.89; O -7.34 2.02 15.34; Pt -9.61 4.21 16.95; Pt -2.89 1.53 17.12; Pt -6.96 5.07 17.35; Pt -5.50 0.59 17.43; Pt -4.91 3.27 17.44; Pt -7.58 2.43 17.47; Pt -4.36 5.94 17.52"}}, "notes_on_the_results": {"doubts": ["With the film polarised upwards, the bottom electrode's planes 1 and 2, counted from the film, slid over the next by up to 0.6 Å, out of its crystal's stacking.", "With the film polarised upwards, the top electrode's plane 2, counted from the film, slid over the next by 0.5 Å, out of its crystal's stacking.", "In the capacitor that it's compared with, the bottom electrode's planes 1 and 2, counted from the film, slid over the next by up to 0.7 Å, out of its crystal's stacking.", "In the capacitor that it's compared with, the top electrode's planes 1 and 2, counted from the film, slid over the next by up to 0.7 Å, out of its crystal's stacking."]}, "run_times": ["r²SCAN+rVV10 relaxation of the film's bulk crystal in VASP (12 atoms): 830 s on 32 vCPUs (AMD EPYC).", "r²SCAN+rVV10, PBEsol, LDA, RPBE, TASK band edges of the film's bulk crystal in VASP (12 atoms): 117 s on 32 vCPUs (AMD EPYC).", "HSE06 band edges of the film's bulk crystal in VASP (12 atoms): 3,415 s on 32 vCPUs (AMD EPYC).", "r²SCAN+rVV10 Berry phases and PBEsol optical permittivity of the film's bulk crystal in VASP (12 atoms): 938 s on 32 vCPUs (AMD EPYC).", "r²SCAN+rVV10 relaxation of an electrode's bulk crystal in VASP (4 atoms): 309 s on 16 vCPUs (AMD EPYC).", "r²SCAN+rVV10 relaxation and single points of a molecule in VASP (2 atoms): 313 s on 16 vCPUs (AMD EPYC).", "search for an interface's structure with the learned potential PET-MAD, 4 runs (69 to 71 atoms): 346 to 668 s each on 32 vCPUs (AMD EPYC, Intel Xeon).", "first relaxation of a capacitor with the learned potential PET-MAD, 13 runs (81 to 107 atoms): 16 to 26 s each on 8 vCPUs (AMD EPYC).", "r²SCAN+rVV10 relaxation of a capacitor in VASP, with steps from PET-MAD, 14 runs (81 to 107 atoms): 1,013 to 4,377 s each on 32 vCPUs (AMD EPYC, Intel Xeon).", "r²SCAN+rVV10 single point of a capacitor in VASP, with Bader charges by critic2, 3 runs (105 to 107 atoms): 837 to 1,167 s each on 32 vCPUs (AMD EPYC).", "PBEsol, LDA, RPBE single points of a capacitor in VASP, 3 runs (105 to 107 atoms): 1,169 to 1,374 s each on 32 vCPUs (AMD EPYC).", "PBEsol single point of a capacitor in VASP, 3 runs (105 to 107 atoms): 729 to 1,049 s each on 32 vCPUs (Intel Xeon).", "r²SCAN+rVV10 single point of a capacitor with spin in VASP, 3 runs (105 to 107 atoms): 2,291 to 2,595 s each on 32 vCPUs (AMD EPYC, Intel Xeon).", "TASK single point of a capacitor in VASP, 3 runs (105 to 107 atoms): 698 to 1,055 s each on 32 vCPUs (AMD EPYC, Intel Xeon).", "r²SCAN+rVV10 band edges and Berry phase of a crystal that repeats the film's middle in VASP, 3 runs (12 atoms): 81 to 317 s each on 32 vCPUs (AMD EPYC, Intel Xeon)."]}